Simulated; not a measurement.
{"step": "MoO2Br2* + Si* → MoO2Br* + SiBr*", "covered_by": "Si*, 21 in the cell, or 16.9 a nm²", "face": "tetragonal MoSi₂(112)", "about": "Part of a network of reactions for the thermal atomic layer deposition of MoSi2 on itself. The slab was cut from the crystal at rev-vdW-DF2's lattice (a = 3.215, c = 7.867 Å), and is 8.3 Å thick, with its lowest 57% of atoms held and Si outermost. In rev-vdW-DF2 it had the lowest surface energy of 19 endings of 9 low-index faces that aren't polar, each in its smallest cell, at chemical potentials midway between those of the film's equilibria with its two neighbouring solids. In rev-vdW-DF2's tests of this slab with Cl, CO and an adatom, a finer k-mesh than the energies' moved an energy of adsorption by up to 0.02 eV (1.8%), a wider cell (where the site was the same) by 0.03 eV (2.3%), and more held layers by 0.09 eV (7.4%), where the percentages are of those energies' mean size. Its outer atoms shift off their symmetric places, in patterns that lie within 0.02 eV a cell of one another. The film is taken to be this form of the crystal, though it may grow in another, or be amorphous.", "method": "Plane-wave PAW DFT in our DFT code. rev-vdW-DF2 made the structures and vibrations, from starts that learned potentials proposed, and r²SCAN+rVV10, optB88-vdW and RPBE are single points on those structures. optB88-vdW is close kin to rev-vdW-DF2, so their agreement shows little. RPBE has no dispersion, so it binds large fragments too weakly, to the slab and to each other. A star marks what is adsorbed. Energies are electronic, with no zero-point energy unless they say so. PET-MAD ran with D3 dispersion. The slab is Mo24Si60, with its lowest 48 atoms held, in a cell of 1.24 nm² by 27.5 Å, with a dipole correction. Its k-mesh is 2×2 shifted for structures and 3×3 for energies, which are extrapolated from a Gaussian smearing of 0.2 eV. Each energy had a search for lower electronic states. rev-vdW-DF2's also tested for a magnet, and the other methods have spin only where it found one. In a bond or a structure the slab's atoms are marked (s) and the layer's (l), and z is from the slab's highest atom under the layer alone. Atoms count as bonded within 1.22 times the sum of their covalent radii plus 0.1 Å, and hollows of different stacking aren't told apart. Wavenumbers are with the slab held still, so by the reduced mass the stretch of a bond to one of its atoms is too low, by up to about half where that atom is much the lighter. The layer is held still too, so the stretch of a heavy atom's bond to one of its light atoms can be several times too low. The layer serves as the surface. Its atoms stay near their places in the lowest arrangement found in which all touch the slab, and none of the slab's moves by over about 1.8 Å. Each energy is taken against that layer alone. Whatever the equation names is added to the whole layer. Whether such a layer would form, or last at a process's temperature, isn't tested here. Each reactant and product is at its lowest found, in a cell of its own with the whole layer.", "the_layer_alone_in_rev-vdW-DF2": {"copies_by_their_bonds": {"Si to 1 Si": 10, "Si to 1 Mo and 2 Si": 5, "Si to 1 Mo and 3 Si": 2, "no bond to the slab": 2, "Si to 1 Mo and 1 Si": 1, "Si to 1 Mo and 4 Si": 1}, "contacts_of_bonding_length_between_copies": {"Si–Si": 33}, "it_rebuilds_the_face": "It moves atoms of the slab by up to about 1.6 Å."}, "search": "The learned potential PET-MAD began 18 scans and 40 guesses with the bonds half made, and refined the lowest. DFT tried 1 of its lowest paths, and a lower one may exist. Moves between sites are taken to be faster than the step.", "known_errors": ["Against 15 barriers of small molecules on Ru, Rh, Ir and NiAl, derived from measurements (three are those of functionals that match molecular beams, one of them RPBE), the mean absolute error was 0.41 eV (46% of the mean size) in rev-vdW-DF2, 0.50 (55%) in r²SCAN+rVV10, 0.35 (39%) in optB88-vdW and 0.16 (18%) in RPBE. On average rev-vdW-DF2 put the 7 from the gas 0.56 eV (77%) too low, the 5 splittings on the surface 0.29 eV (31%) too low and the 3 recombinations 0.28 eV (22%) too high. In rev-vdW-DF2, 29 differences between them of over 0.2 eV (0.87 on average) were 58% off, and 86% had the right sign. So rev-vdW-DF2 missed our pass mark (0.2 eV and 25%, with differences under 50% off and 85% right in sign). RPBE met it. Trends between faces are barely tested. No measured case had a halogen, a precursor or a large ligand, or was on Mo or a silicide.", "In all 26 whole reactions that were checked against tabulated enthalpies (of metal halides, carbonyls and RuO₄), all four methods put the way from the gaseous precursor to the film too far uphill, by a mean 1.6 to 1.9 eV a molecule (47% to 57% of the mean size). Their spread doesn't show this error, and how it's shared among the steps is unknown.", "That check is of clean faces. Among spectators only two values were checked, water's binding among O on Ru and CO's barrier to burning among O on Rh (with 0.44 of a layer, against the measured 0.5), and the mean absolute error was 0.18 eV (20% of the mean size) in rev-vdW-DF2, 0.33 (37%) in r²SCAN+rVV10, 0.18 (21%) in optB88-vdW and 0.27 (30%) in RPBE. These are too few for a pass.", "A lower arrangement may exist. A fragment that is no step's reactant has seldom had such a start.", "Of 161 random states and tops on covered faces, a search twice as long from another seed found one lower by over 0.1 eV for 29 (18%), by 1.12 eV at most, and only a higher one for 25. It found one for 1 of the 2 that had none.", "In 14 random cases with no spin in the narrower cells, VASP's r²SCAN+rVV10 gave the saddles' heights over their two ends within 0.008 eV of this program's on average (1.0% of their mean size), and 0.04 eV at worst."], "outcome": "The top is a saddle that was converged on DFT's forces, with a negative curvature along its mode. DFT relaxations from its two sides gave the structures before and after it. Those could stop at 0.05 eV/Å, so either may be a shelf and no true minimum.", "top_above_the_reactants_eV": {"covered": {"rev-vdW-DF2": 0.63, "r²SCAN+rVV10": 0.91, "optB88-vdW": 0.39, "RPBE": 0.54, "range": "0.52 eV, 84% of their mean size (0.52 eV without RPBE)"}, "clean": {"rev-vdW-DF2": 0.98, "r²SCAN+rVV10": 0.87, "optB88-vdW": 0.9, "RPBE": 1.0}}, "rise_of_the_top_from_the_clean_face_eV": {"rev-vdW-DF2": 0.3, "r²SCAN+rVV10": 0.46, "optB88-vdW": -0.02, "RPBE": 0.04, "range": "0.48 eV, 234% of their mean size (0.48 eV without RPBE)", "signs": "too near zero to tell"}, "rates": {"about": "By transition-state theory, at kT/h over the highest in free energy of the top and the two sides, with no tunnelling, diffusion or count of equivalent paths. Where two fragments meet, a constant is per site, and is to be multiplied by both coverages. The adsorbate's atoms vibrate harmonically on a rigid slab, with imaginary modes and those under 50 cm⁻¹ raised to that, which understates the entropy of what is loosely bound. They leave out the layer's own vibrations and the entropy of its arrangements. The products apart have no energy here, so no rise to them is counted.", "°C": [200, 300, 400], "forward": {"rev-vdW-DF2_zero_point_change_to_the_top_eV": 0.0, "rev-vdW-DF2_prefactor_over_the_top_at_300_°C_per_s": "5.8e+11", "log10_rate_constant_per_s": {"rev-vdW-DF2": [5.1, 6.2, 7.0], "r²SCAN+rVV10": [2.1, 3.7, 4.9], "optB88-vdW": [7.6, 8.3, 8.8], "RPBE": [6.0, 7.0, 7.7], "range": [5.5, 4.6, 3.9], "range_without_RPBE": [5.5, 4.6, 3.9]}}}, "in_rev-vdW-DF2": {"apart": {"MoO2Br2*": "Mo to 1 Si; O to 1 Si", "Si*": "Si to 3 Si"}, "along_the_path": {"before": {"eV_against_the_top_on_the_structures_mesh": -0.37, "parting_Mo1–Br2_Å": 2.54, "forming_Br2–Si6_Å": 3.5, "bonded": "Mo to 2 Si; O to 1 Si (×2); Si to 3 Si"}, "top": {"eV_against_the_top_on_the_structures_mesh": 0.0, "parting_Mo1–Br2_Å": 3.19, "forming_Br2–Si6_Å": 2.42, "bonded": "Mo to 2 Si; O to 1 Si (×2); Si to 2 Si"}, "after": {"eV_against_the_top_on_the_structures_mesh": -0.76, "parting_Mo1–Br2_Å": 5.5, "forming_Br2–Si6_Å": 2.25, "bonded": "Mo to 3 Si; O to 1 Si (×2); Si to 3 Si"}}, "at_the_top": {"bonds_to_the_slab_Å": {"Mo1–Si(l)": [2.31, 2.55], "O4–Si(l)": [1.7], "O5–Si(l)": [1.67], "Si6–Si(l)": [2.33, 2.37]}, "own_bonds_Å": {"Mo1–Br3": 2.44, "Mo1–O4": 1.91, "Mo1–O5": 1.94, "Br2–Si6": 2.42}, "bader_charge_e": -1.79, "bader_charges_e": {"Mo1": 1.26, "Br2": -0.55, "Br3": -0.46, "O4": -1.27, "O5": -1.31, "Si6": 0.54}, "work_function_eV": {"the_layer_alone": 4.42, "with_it": 5.09}, "wavenumbers_cm-1": "43i 36 45 57 86 100 116 187 211 239 262 273 300 311 473 518 642 669", "structure_Å": "Mo1 0.00 0.00 4.05; Br2 -2.02 2.27 5.04; Br3 1.42 1.30 5.54; O4 -1.66 -0.93 3.91; O5 1.14 -1.49 3.57; Si6 -3.68 3.00 3.43; Si(l) -1.77 -0.51 2.27; Si(l) 0.37 0.97 1.98; Si(l) 1.74 -1.80 2.04; Si(l) -3.27 1.24 1.90; Si(l) -2.26 4.05 1.91"}}, "notes": ["The equation's Si* is a further atom on the whole layer, which is often bound more weakly than the layer's own, and its coverage isn't the layer's. Handing the same piece to the layer's own atoms is another step, the plain splitting."], "doubts": ["Some of these results are doubtful; see the notes after them."], "notes_on_the_results": {"doubts": ["MoO2Br2* moves distant atoms of the slab or the layer by up to 1.16 Å, so its energy may include a change of the face itself.", "In rev-vdW-DF2 3 of 5 starts of MoO2Br2* on the clean face didn't stay as they were. The lowest of those became MoO2* + 2 Br*, 1.08 eV below the given state, which may be short-lived.", "Si* moves distant atoms of the slab or the layer by up to 0.55 Å, so its energy may include a change of the face itself.", "The top moves distant atoms of the slab or the layer by up to 0.56 Å, so its energy may include a change of the face itself."]}, "run_times": ["a search for a fragment's layers with the learned potential PET-MAD (113 atoms): 2,237 s on 16 vCPUs (AMD EPYC).", "anneals by molecular dynamics, and relaxations with a learned potential, and not DFT (105 atoms): 147 s on one shared H100.", "relaxations with a learned potential, and not DFT (105 atoms): 1 s on one shared H100.", "rev-vdW-DF2 relaxation of a slab in our DFT code, 5 runs (105 atoms): 83 to 155 s each on 16 vCPUs (AMD EPYC).", "rev-vdW-DF2 single point on a slab in our DFT code, with a search for lower electronic states, 4 runs (105 to 111 atoms): 18 to 271 s each on 16 vCPUs (AMD EPYC).", "a search for a fragment's poses with the learned potential PET-MAD (110 atoms): 2,247 s on 16 vCPUs (Intel Xeon).", "a search for a step's saddles with the learned potential PET-MAD (111 atoms): 3,120 s on 16 vCPUs (Intel Xeon).", "rev-vdW-DF2 search for a saddle and its ends in our DFT code, with the learned potential PET-MAD choosing the steps (111 atoms): 1,212 s on 16 vCPUs (Intel Xeon).", "r²SCAN+rVV10 single point on a slab in our DFT code, with a search for lower electronic states, 2 runs (105 to 111 atoms): 137 to 304 s each on 16 vCPUs (AMD EPYC, Intel Xeon).", "optB88-vdW single point on a slab in our DFT code, with a search for lower electronic states, 2 runs (105 to 111 atoms): 37 to 68 s each on 16 vCPUs (AMD EPYC).", "RPBE single point on a slab in our DFT code, with a search for lower electronic states, 2 runs (105 to 111 atoms): 45 to 88 s each on 16 vCPUs (Intel Xeon).", "rev-vdW-DF2 force constants of an adsorbate by finite differences in our DFT code (111 atoms): 809 s on 16 vCPUs (Intel Xeon)."]}